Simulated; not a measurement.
{"formula": "GaN0.967P0.033", "space_group": "P6_3mc", "property": "random alloy", "of": {"alloy": "GaN1-xPx", "x": 0.033}, "method": {"name": "r²SCAN on a special quasirandom cell of 120 atoms, at 0 K and without the entropy of mixing; the gap is HSE06's without spin–orbit coupling, self-consistent on one k-point, plus what a dense mesh adds in the end members, and with degenerate band edges averaged", "program": "The DFT code, and icet 4.0 for the arrangement", "known_error": "In our tests on 14 alloys of tetrahedral semiconductors, the gap (with spin–orbit coupling, where that was calculated) was on average 0.2 eV narrower than the measured one (mostly at low temperature)."}, "notes": ["In our tests two codes' mixing energies differed by up to 1.3 meV per atom, which here would be 0.08 eV in the interaction parameter.", "The cell holds only 2 P atoms, so it is a rough stand-in for a random alloy, above all for the bowing.", "The distances are means over each shared site's 4 nearest atoms.", "Our list of phases has no other structure of this formula, so none was compared."], "structure": {"cell": {"a": 3.205, "c": 5.223}, "sites": [["Ga", "2b", "1/3", "2/3", 0], [{"N": 0.967, "P": 0.033}, "2b", "1/3", "2/3", 0.3765]], "relaxed_in": "r²SCAN", "starting_structure": "one between the relaxed GaN and GaP, both begun in the structure of GaN, which is a calculated one from the Materials Project"}, "values": {"band_gap_eV": 2.92, "band_gap_with_spin_orbit_eV": 2.92, "gap_type": "direct", "valence_top_at": "Γ", "conduction_bottom_at": "Γ", "bowing_at_this_x_eV": 7.75, "end_members_gaps_in_this_structure_eV": {"GaN": 3.2, "GaP": 2.17}, "mixing_energy_meV_per_atom": 32.4, "interaction_parameter_eV_per_shared_site": 2.008, "formation_energy_eV_per_atom": -0.616, "density_g_per_cm3": 6.03, "volume_Å3_per_atom": 11.61, "volume_above_vegards_law_percent": 0.0, "mean_nearest_neighbour_distances_Å": {"Ga–N": 1.95, "Ga–P": 2.21}}, "ground_state": {"method": "r²SCAN", "program": "dft", "energy_above_hull_meV_per_atom": 32}, "notes_on_the_results": {"notes": ["The structure is the supercell's average, in GaN's symmetry, and the atoms lie up to 0.27 Å from its sites. A learned potential took the relaxation's first steps, and DFT finished it.", "The formation energy is relative to α-Ga, N₂ molecules and black P (measured enthalpies start from red P or else from white P, which lies higher)."]}, "run_times": {"this_property": ["r²SCAN single point, 6 runs (4 atoms): from 4 s (600 k-points) to 16 s (245 k-points, spin-polarised) on 4 vCPUs, summing to 51 s.", "r²SCAN relaxation, 2 runs (4 atoms, 4 steps): 7 s (144 k-points) and 16 s (245 k-points) on 4 vCPUs.", "r²SCAN relaxation (120 atoms, 2×2×2 k-mesh, 4 steps): 7.2 min on 16 vCPUs (Intel Xeon).", "r²SCAN single point with band energies, 7 runs (4 atoms): from 2 s (144 k-points, bands at 18 k-points) to 13 s (245 k-points, bands at 125 k-points) on 4 vCPUs, summing to 33 s.", "r²SCAN single point with band energies (120 atoms, 1 k-point, bands at 1 k-point): 73 s on 16 vCPUs (AMD EPYC).", "The learned potential PET-MAD, first guess at the structure, which DFT may not use (4 atoms): 9 s on 4 vCPUs (Intel Xeon).", "The learned potential PET-MAD, relaxations of the shaken end members, with the choice of their supercell (120 atoms): 43 s on 4 vCPUs (Intel Xeon).", "HSE06 single point with band energies, 4 runs (4 atoms, bands at 3 k-points): from 19 s to 33 s (both of those: 30 k-points) on 16 vCPUs, summing to 94 s.", "icet and the learned potential PET-MAD, search for a special quasirandom structure, and its relaxation to start DFT from (120 atoms): 23 s on 4 vCPUs (Intel Xeon).", "r²SCAN+SOC single point with band energies, 2 runs (4 atoms, 30 k-points, bands at 3 k-points): 9 to 12 s each on 4 vCPUs (AMD EPYC).", "HSE06 single point with unfolded bands (120 atoms, 1 k-point, bands at 1 k-point): 15 min on 16 vCPUs (Intel Xeon).", "Together these used 7.0 vCPU-hours.", "Its runs, timed or not, include those on its pure end members."]}}